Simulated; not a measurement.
{"series": "Wet etching of Si(OSiH₃)(OH)₂–OH, with 3 further water molecules", "what_changes": "the etchant", "about": "These values are gathered from the members' own records, and the series may have further members that aren't given here. A pair of members is compared in the methods that have both. The methods disagree on it if two put it in opposite orders, each by more than any stated margin, and it's otherwise too close to tell if one is within that margin. Signs are counted likewise. A percentage is null where the mean size is within the margin. Agreement between methods doesn't show that they're right.", "quantities": [{"quantity": "the free-energy barrier at 25 °C, in kJ/mol, as the largest rise from the separate reactants, their complex or an intermediate", "methods_and_checks": ["Each cluster is a free molecule, whose name gives the bond that breaks after a dash, or as atoms 1 and 2 of its SMILES, and one step's rate isn't a film's etch rate. The functionals' values are def2-TZVPD single points by PySCF 2.15.1, in SMD water unless another continuum is named, on B3LYP-D4's structures, which a learned potential proposed, and with B3LYP-D4's vibrations. Any CCSD(T) is Psi4 1.11's DLPNO, with MP2's correction to the basis limit and ωB97M-V's solvation. The separate reactants are the cluster alone, and the etchant with its waters, each at 1 mol/L but for water, which is pure. Every method's barrier is along the path whose top is the lowest found by ωB97M-V, though it may start from a minimum beside that path, and every method's highest free energy is on that same path, which needn't be the lowest by the other methods. These calculations missed their check against measurements. ωB97M-V's barriers are 13 kJ/mol (17%) off on average for molecules in water, and order 49 of 53 clearly different pairs rightly, but its differences are about as far off as the measured ones are large. Against films' etch rates it's 27 kJ/mol (30%) off for Si, Ge and their compounds, and 44 (54%) too low for metals' oxides. It orders only 24 of 35 clear pairs of films rightly, and wrongly makes nitride faster than silica in dilute HF, and Ge slower than Si in H₂O₂.", {"for": ["OH⁻", "H₃O⁺ (hydrolysis)", "water, helped by H₃PO₄"], "about": "Water's own path also runs in such a bath, so a barrier above water's doesn't mean that this etchant slows the step."}, {"for": ["H₃O⁺ (hydrolysis)"], "about": "H₃O⁺ has to stay beside the bond, and one of its own few waters attacks, so its barrier is probably higher than in a bath. "}, {"for": ["two HF", "HF with H₃O⁺", "F⁻ with NH₄⁺", "HF₂⁻ with NH₄⁺", "HF with HCl", "HF with H₃PO₄", "H₃PO₄ with H₃O⁺"], "about": "The etchant's parts start together, and the cost of bringing them together from a dilute bath is left out."}], "members": [{"member": "water", "note": "Associative.", "ωB97M-V": 84.8, "PBE0-D3(BJ)": 79.2, "r²SCAN-D4": 71.0, "LC-ωPBE-D3(BJ)": 83.9, "CCSD(T)": 94.7, "ωB97M-V in C-PCM": 92.1}, {"member": "OH⁻", "note": "Associative.", "PBE0-D3(BJ)": 62.3, "r²SCAN-D4": 56.4, "LC-ωPBE-D3(BJ)": 58.3, "CCSD(T)": 56.7, "ωB97M-V in C-PCM": 50.7}, {"member": "H₃O⁺ (hydrolysis)", "note": "Associative.", "PBE0-D3(BJ)": 69.9, "r²SCAN-D4": 66.2, "LC-ωPBE-D3(BJ)": 72.7, "CCSD(T)": 76.9, "ωB97M-V in C-PCM": 74.1}, {"member": "HF", "note": "Associative.", "ωB97M-V": 54.9, "PBE0-D3(BJ)": 56.0, "r²SCAN-D4": 47.3, "LC-ωPBE-D3(BJ)": 56.9, "CCSD(T)": 65.7, "ωB97M-V in C-PCM": 68.0}, {"member": "F⁻", "note": "Associative.", "ωB97M-V": 78.6, "PBE0-D3(BJ)": 77.2, "r²SCAN-D4": 67.9, "LC-ωPBE-D3(BJ)": 87.4, "CCSD(T)": 83.9, "ωB97M-V in C-PCM": 66.7}, {"member": "HF₂⁻", "note": "Associative.", "ωB97M-V": 55.9, "PBE0-D3(BJ)": 55.7, "r²SCAN-D4": 43.9, "LC-ωPBE-D3(BJ)": 62.5, "CCSD(T)": 68.5, "ωB97M-V in C-PCM": 52.2}, {"member": "two HF", "note": "Associative. Its zero leaves out the coming together of HF and HF from a dilute bath, whose free energy is +4 kJ/mol by ωB97M-V at 1 mol/L, from three waters round each.", "ωB97M-V": 57.1, "PBE0-D3(BJ)": 60.9, "r²SCAN-D4": 51.8, "LC-ωPBE-D3(BJ)": 62.3, "CCSD(T)": 66.7, "ωB97M-V in C-PCM": 66.4}, {"member": "H₂F₃⁻", "note": "Associative.", "LC-ωPBE-D3(BJ)": 55.5, "ωB97M-V in C-PCM": 47.8}, {"member": "HF with H₃O⁺", "note": "Associative. Its zero leaves out the coming together of HF and H₃O⁺ from a dilute bath, whose free energy is +21 kJ/mol by ωB97M-V at 1 mol/L, from three waters round each.", "ωB97M-V": 63.8, "PBE0-D3(BJ)": 67.8, "r²SCAN-D4": 59.5, "LC-ωPBE-D3(BJ)": 69.5, "ωB97M-V in C-PCM": 72.3}, {"member": "F⁻ with NH₄⁺", "note": "Associative. Its zero leaves out the coming together of F⁻ and NH₄⁺ from a dilute bath, whose free energy is −6 kJ/mol by ωB97M-V at 1 mol/L, from three waters round each.", "ωB97M-V": 64.6, "PBE0-D3(BJ)": 66.2, "r²SCAN-D4": 59.9, "LC-ωPBE-D3(BJ)": 75.3, "ωB97M-V in C-PCM": 54.1}, {"member": "HF₂⁻ with NH₄⁺", "note": "Associative. Its zero leaves out the coming together of HF₂⁻ and NH₄⁺ from a dilute bath, whose free energy is +11 kJ/mol by ωB97M-V at 1 mol/L, from three waters round each. Its record lists a doubt.", "ωB97M-V": 46.2, "PBE0-D3(BJ)": 44.1, "r²SCAN-D4": 37.9, "LC-ωPBE-D3(BJ)": 47.7, "ωB97M-V in C-PCM": 47.1}, {"member": "HF with HCl", "note": "Associative. Its zero leaves out the coming together of Cl⁻, H₃O⁺ and HF from a dilute bath, whose free energy is +45 kJ/mol by ωB97M-V at 1 mol/L, from three waters round each.", "ωB97M-V": 56.1, "PBE0-D3(BJ)": 60.6, "r²SCAN-D4": 52.4, "LC-ωPBE-D3(BJ)": 60.3, "CCSD(T)": 64.8, "ωB97M-V in C-PCM": 63.2}, {"member": "HF with H₃PO₄", "note": "Associative. Its zero leaves out the coming together of HF and H₃PO₄ from a dilute bath, whose free energy is +3 kJ/mol by ωB97M-V at 1 mol/L, from three waters round each.", "ωB97M-V": 56.5, "PBE0-D3(BJ)": 54.5, "r²SCAN-D4": 46.0}, {"member": "H₃PO₄", "note": "Associative.", "ωB97M-V": 54.3, "PBE0-D3(BJ)": 54.0, "r²SCAN-D4": 52.0, "LC-ωPBE-D3(BJ)": 54.8, "ωB97M-V in C-PCM": 49.6}, {"member": "H₂PO₄⁻", "note": "Associative.", "ωB97M-V": 47.0}, {"member": "H₃PO₄ with H₃O⁺", "note": "Associative. Its zero leaves out the coming together of H₃PO₄ and H₃O⁺ from a dilute bath, whose free energy is +10 kJ/mol by ωB97M-V at 1 mol/L, from three waters round each.", "ωB97M-V": 73.4, "PBE0-D3(BJ)": 72.2, "r²SCAN-D4": 70.2, "LC-ωPBE-D3(BJ)": 73.7, "ωB97M-V in C-PCM": 83.6}, {"member": "water, helped by H₃PO₄", "note": "Associative. Its record lists a doubt.", "ωB97M-V": 80.1, "PBE0-D3(BJ)": 77.5, "r²SCAN-D4": 71.5, "LC-ωPBE-D3(BJ)": 77.0, "ωB97M-V in C-PCM": 88.8}, {"member": "HO₂⁻, keeping its O–O bond", "note": "Associative.", "ωB97M-V": 71.0, "PBE0-D3(BJ)": 76.2, "r²SCAN-D4": 67.1, "LC-ωPBE-D3(BJ)": 77.0, "CCSD(T)": 76.4, "ωB97M-V in C-PCM": 71.8}]}, {"quantity": "the path's highest free energy above the separate reactants at 25 °C, in kJ/mol", "methods_and_checks": ["Each cluster is a free molecule, whose name gives the bond that breaks after a dash, or as atoms 1 and 2 of its SMILES, and one step's rate isn't a film's etch rate. The functionals' values are def2-TZVPD single points by PySCF 2.15.1, in SMD water unless another continuum is named, on B3LYP-D4's structures, which a learned potential proposed, and with B3LYP-D4's vibrations. Any CCSD(T) is Psi4 1.11's DLPNO, with MP2's correction to the basis limit and ωB97M-V's solvation. The separate reactants are the cluster alone, and the etchant with its waters, each at 1 mol/L but for water, which is pure. Every method's barrier is along the path whose top is the lowest found by ωB97M-V, though it may start from a minimum beside that path, and every method's highest free energy is on that same path, which needn't be the lowest by the other methods. These calculations missed their check against measurements. ωB97M-V's barriers are 13 kJ/mol (17%) off on average for molecules in water, and order 49 of 53 clearly different pairs rightly, but its differences are about as far off as the measured ones are large. Against films' etch rates it's 27 kJ/mol (30%) off for Si, Ge and their compounds, and 44 (54%) too low for metals' oxides. It orders only 24 of 35 clear pairs of films rightly, and wrongly makes nitride faster than silica in dilute HF, and Ge slower than Si in H₂O₂.", {"for": ["OH⁻", "H₃O⁺ (hydrolysis)", "water, helped by H₃PO₄"], "about": "Water's own path also runs in such a bath, so a barrier above water's doesn't mean that this etchant slows the step."}, {"for": ["H₃O⁺ (hydrolysis)"], "about": "H₃O⁺ has to stay beside the bond, and one of its own few waters attacks, so its barrier is probably higher than in a bath. "}, {"for": ["two HF", "HF with H₃O⁺", "F⁻ with NH₄⁺", "HF₂⁻ with NH₄⁺", "HF with HCl", "HF with H₃PO₄", "H₃PO₄ with H₃O⁺"], "about": "The etchant's parts start together, and the cost of bringing them together from a dilute bath is left out."}], "members": [{"member": "water", "ωB97M-V": 84.8, "PBE0-D3(BJ)": 79.2, "r²SCAN-D4": 71.0, "LC-ωPBE-D3(BJ)": 83.9, "CCSD(T)": 94.7, "ωB97M-V in C-PCM": 92.1}, {"member": "OH⁻", "ωB97M-V": 37.9, "LC-ωPBE-D3(BJ)": 46.5, "CCSD(T)": 42.3, "ωB97M-V in C-PCM": 32.2}, {"member": "H₃O⁺ (hydrolysis)", "PBE0-D3(BJ)": 69.9, "r²SCAN-D4": 66.2, "LC-ωPBE-D3(BJ)": 72.7, "CCSD(T)": 76.9, "ωB97M-V in C-PCM": 74.1}, {"member": "HF", "ωB97M-V": 54.9, "PBE0-D3(BJ)": 56.0, "r²SCAN-D4": 47.3, "LC-ωPBE-D3(BJ)": 56.9, "CCSD(T)": 65.7, "ωB97M-V in C-PCM": 68.0}, {"member": "F⁻", "ωB97M-V": 78.6, "PBE0-D3(BJ)": 77.2, "r²SCAN-D4": 65.8, "LC-ωPBE-D3(BJ)": 87.4, "CCSD(T)": 83.9, "ωB97M-V in C-PCM": 66.7}, {"member": "HF₂⁻", "ωB97M-V": 55.9, "PBE0-D3(BJ)": 55.7, "r²SCAN-D4": 42.5, "LC-ωPBE-D3(BJ)": 62.5, "CCSD(T)": 68.5, "ωB97M-V in C-PCM": 52.2}, {"member": "two HF", "ωB97M-V": 57.1, "PBE0-D3(BJ)": 60.9, "r²SCAN-D4": 51.8, "LC-ωPBE-D3(BJ)": 62.3, "CCSD(T)": 66.7, "ωB97M-V in C-PCM": 66.4}, {"member": "H₂F₃⁻", "LC-ωPBE-D3(BJ)": 55.5, "ωB97M-V in C-PCM": 47.8}, {"member": "HF with H₃O⁺", "ωB97M-V": 63.8, "PBE0-D3(BJ)": 67.8, "r²SCAN-D4": 59.5, "LC-ωPBE-D3(BJ)": 69.5, "ωB97M-V in C-PCM": 72.3}, {"member": "F⁻ with NH₄⁺", "ωB97M-V": 64.6, "PBE0-D3(BJ)": 66.2, "r²SCAN-D4": 59.9, "LC-ωPBE-D3(BJ)": 75.3, "ωB97M-V in C-PCM": 54.1}, {"member": "HF₂⁻ with NH₄⁺", "ωB97M-V": 46.2, "PBE0-D3(BJ)": 44.1, "r²SCAN-D4": 37.9, "LC-ωPBE-D3(BJ)": 47.7, "ωB97M-V in C-PCM": 47.1}, {"member": "HF with HCl", "ωB97M-V": 56.1, "PBE0-D3(BJ)": 60.6, "r²SCAN-D4": 52.4, "LC-ωPBE-D3(BJ)": 60.3, "CCSD(T)": 64.8, "ωB97M-V in C-PCM": 63.2}, {"member": "HF with H₃PO₄", "ωB97M-V": 56.5, "PBE0-D3(BJ)": 54.5, "r²SCAN-D4": 46.0}, {"member": "H₃PO₄", "ωB97M-V": 54.3, "PBE0-D3(BJ)": 54.0, "r²SCAN-D4": 52.0, "LC-ωPBE-D3(BJ)": 54.8, "ωB97M-V in C-PCM": 49.6}, {"member": "H₂PO₄⁻", "ωB97M-V": 47.0}, {"member": "H₃PO₄ with H₃O⁺", "ωB97M-V": 73.4, "PBE0-D3(BJ)": 72.2, "r²SCAN-D4": 70.2, "LC-ωPBE-D3(BJ)": 73.7, "ωB97M-V in C-PCM": 83.6}, {"member": "water, helped by H₃PO₄", "ωB97M-V": 80.1, "PBE0-D3(BJ)": 77.5, "r²SCAN-D4": 71.5, "LC-ωPBE-D3(BJ)": 77.0, "ωB97M-V in C-PCM": 88.8}, {"member": "HO₂⁻, keeping its O–O bond", "ωB97M-V": 68.0, "PBE0-D3(BJ)": 68.1, "r²SCAN-D4": 57.2, "LC-ωPBE-D3(BJ)": 76.2, "CCSD(T)": 75.9, "ωB97M-V in C-PCM": 64.4}]}, {"quantity": "the free energy of the whole reaction with the neutral reagent, between separate molecules with no explicit water at 25 °C, in kJ/mol", "methods_and_checks": ["Each cluster is a free molecule, whose name gives the bond that breaks after a dash, or as atoms 1 and 2 of its SMILES, and one step's rate isn't a film's etch rate. The functionals' values are def2-TZVPD single points by PySCF 2.15.1, in SMD water unless another continuum is named, on B3LYP-D4's structures, which a learned potential proposed, and with B3LYP-D4's vibrations. Any CCSD(T) is Psi4 1.11's DLPNO, with MP2's correction to the basis limit and ωB97M-V's solvation. The separate reactants are the cluster alone, and the etchant with its waters, each at 1 mol/L but for water, which is pure.", "Against eight measured equilibria, ωB97M-V's net reactions are 28 kJ/mol (109%) too favourable for the four in which HF replaces a borate's OH, and 6 (47%) off on average for the rest.", {"for": ["HF"], "about": "Against the NBS tables (Wagman et al., J. Phys. Chem. Ref. Data 11, Suppl. 2, 1982), ωB97M-V in SMD hydrates a lone HF 14 kJ/mol (43%) too weakly, and a water 4 kJ/mol (16%) too strongly, which by itself makes the side with HF too high."}], "members": [{"member": "HF", "ωB97M-V": -33.0, "PBE0-D3(BJ)": -31.6, "r²SCAN-D4": -34.9, "LC-ωPBE-D3(BJ)": -31.8, "CCSD(T)": -34.0, "ωB97M-V in C-PCM": -30.7}, {"member": "H₃PO₄", "ωB97M-V": 7.8, "PBE0-D3(BJ)": 7.1, "r²SCAN-D4": 9.9, "LC-ωPBE-D3(BJ)": 3.9, "CCSD(T)": 7.2, "ωB97M-V in C-PCM": 10.6}], "agreement": {"margin": 4.0, "all methods": {"on_each_member's_sign": {"agree": 1, "disagree": 0, "too_close_to_tell": 1}, "on_each_pair's_order": {"agree": 1, "disagree": 0}}, "PBE0-D3(BJ) against ωB97M-V": {"on_each_member's_sign": {"agree": 2, "disagree": 0}, "on_each_pair's_order": {"agree": 1, "disagree": 0}, "mean_difference": 0.35, "mean_absolute_difference_as_percent_of_the_mean_size": 5.1, "mean_absolute_difference_in_changes_between_members_as_percent_of_their_mean_size": 5.1}, "r²SCAN-D4 against ωB97M-V": {"on_each_member's_sign": {"agree": 2, "disagree": 0}, "on_each_pair's_order": {"agree": 1, "disagree": 0}, "mean_difference": 0.1, "mean_absolute_difference_as_percent_of_the_mean_size": 9.8, "mean_absolute_difference_in_changes_between_members_as_percent_of_their_mean_size": 9.8}, "LC-ωPBE-D3(BJ) against ωB97M-V": {"on_each_member's_sign": {"agree": 1, "disagree": 0, "too_close_to_tell": 1}, "on_each_pair's_order": {"agree": 1, "disagree": 0}, "mean_difference": -1.35, "mean_absolute_difference_as_percent_of_the_mean_size": 12.5, "mean_absolute_difference_in_changes_between_members_as_percent_of_their_mean_size": 12.5}, "CCSD(T) against ωB97M-V": {"on_each_member's_sign": {"agree": 2, "disagree": 0}, "on_each_pair's_order": {"agree": 1, "disagree": 0}, "mean_difference": -0.8, "mean_absolute_difference_as_percent_of_the_mean_size": 3.9, "mean_absolute_difference_in_changes_between_members_as_percent_of_their_mean_size": 1.0}, "ωB97M-V in C-PCM against ωB97M-V": {"on_each_member's_sign": {"agree": 2, "disagree": 0}, "on_each_pair's_order": {"agree": 1, "disagree": 0}, "mean_difference": 2.55, "mean_absolute_difference_as_percent_of_the_mean_size": 12.5, "mean_absolute_difference_in_changes_between_members_as_percent_of_their_mean_size": 1.2}}}]}